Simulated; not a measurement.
{"subject": "Diffusion of one Au adatom on diamond(111), with one H on each top C atom", "series": ["Adatoms on diamond(111), with one H on each top C atom, in which the adatom changes"], "substrate": "The cell has C₉₆H₃₂ and one adatom, in 10.06 × 10.06 Å at 120°, and is 22.3 Å high. The slab was cut from the bulk crystal, with 3 bilayers and an H-capped back. The lowest bilayer and its H are held. Its lattice constants are r²SCAN+rVV10's. The clean slab was relaxed in each semilocal method, also from one random shake, which found nothing lower by over 0.02 eV.", "method": {"r²SCAN+rVV10": "Plane-wave PAW in the DFT code, with a cutoff of 510 eV (the middle of a smooth one), 2 × 2 k-points centred on Γ, Gaussian smearing of 0.01 eV extrapolated to zero, and a dipole correction. Spin is collinear, with a free moment. Each site and saddle is converged to 0.03 eV/Å on DFT's own forces, and each saddle's DFT curvature along its path is negative or nearly zero, unless a doubt says otherwise. Forces had an SCF tolerance of 1e-6 eV an atom, which is looser than the default. Each energy had the default, and the program's search for lower electronic states.", "rev-vdW-DF2": "Converged in the same way in the same cell, with a cutoff of 510 eV. Its points began at r²SCAN+rVV10's, and it had no search of its own for other sites or paths.", "PBEsol": "Converged in the same way in the same cell, with a cutoff of 510 eV. r²SCAN+rVV10's points didn't give its barriers, so it had a search of its own, from those paths.", "HSE06+D3(BJ)": "Single points on r²SCAN+rVV10's structures, at 510 eV, with the search for lower electronic states. D3 has its published weights, under which its coefficients can jump along a path, so the barriers are HSE06's without it. Only each route's highest saddle was repeated.", "search": "The learned potential PET-MAD-S v1.6.0, corrected to this case's 48 r²SCAN+rVV10 points, proposed the structures. From 6 unlike places it found 3 sites and traced 3 paths between sites. Exchange with the surface's atoms isn't covered. Every energy here is DFT's, but which sites a saddle joins, and the stability of each point in other directions, rest on that corrected potential. Two uncorrected potentials also relaxed starts on and between the surface's caps. DFT tried 4 proposals of theirs, which gave no site under the lowest until then. Routes that stop at a minimum beneath the surface weren't sought.", "left_out": "The energies have no zero-point or thermal part, and no spin–orbit coupling. The cell is neutral, and the surface has no defects but those named."}, "known_errors": ["Against 87 measured barriers on flat faces, mostly of metals, r²SCAN+rVV10's median error is 26% (0.08 eV), more often too high than too low, which misses our mark of 20%. Between cases that share an adatom or a substrate and differ by over 0.1 eV, it has the right order in 169 of 186 pairs, with a mean error of 47% of the mean difference. The measurements have errors too, and those of different laboratories sometimes differ severalfold. Only 9 of them aren't on metals (Ge(001), Si(001), TiO2(110), graphene), and there the median error is 31% (0.09 eV), or 26% in PBEsol.", "Against 26 measured adsorption energies of metal atoms, nearly all on metals, r²SCAN+rVV10's median error is 26% (0.53 eV; always guessing the measured median gives 15%), and it binds too strongly in 21. That misses our mark of 10%.", "A harder search from other starts, begun on another potential, was made for 19 random cases of this sort (4 slower ones, on the less symmetric faces above all, had not ended, and may do worse). It changed 1 of 18 barriers by over 0.03 eV (+0.12 eV), and 3 more had a value in only one of the searches. Rearranged structures are only met by chance, and it met one over 0.1 eV below the usual search's lowest in 4 of those cases. In one its lowest site was 0.1 eV (3%) lower.", "Thicker or wider slabs of this sort weren't tried with an adatom."], "meanings": "An adsorption energy is from the clean slab and the free atom, and is negative where the atom binds. A barrier for hopping is the highest saddle on the lowest route that was found from the adatom's lowest site to a copy of it, less that site's energy. A structure counts as rearranged, and not as a site, if an atom of the slab has left its place, or if the adatom lies over 2 Å below where it would touch the slab from above (by covalent radii). Hydrogen isn't counted in that height, and at a site the hydrogens may have turned, and one may have left its atom, by up to 4.2 Å.", "doubts": ["Some of these results are doubtful; see the notes after them."], "energies_eV": {"barrier for hopping, in the easiest direction": {"r²SCAN+rVV10": 0.006, "rev-vdW-DF2": 0.007}, "adsorption energy": {"r²SCAN+rVV10": -0.678, "rev-vdW-DF2": -0.593, "PBEsol": -0.643, "HSE06+D3(BJ)": -0.515}, "adsorption energy in a structure with a surface bond to H opened": {"r²SCAN+rVV10": -0.423, "rev-vdW-DF2": -0.184, "PBEsol": -0.394}}, "not_found": ["PBEsol has no barrier for hopping in the easiest direction, as it didn't converge on a saddle at the top of the path.", "HSE06 has no barrier for hopping in the easiest direction, as it puts the saddle's structure 0.007 eV below the site's."], "agreement_between_methods": ["The barrier for hopping spans 0.001 eV among these 2 methods.", "The adsorption energy spans 0.163 eV among these 4 methods, or 27% of their mean size.", "The adsorption energy in a structure with a surface bond to H opened spans 0.239 eV among these 3 methods, or 72% of their mean size.", "They agree on the sign of each energy that more than one of them gives."], "rates_per_second": {"about": "At 25, 100, 250 and 400 °C, for crossing one copy of that saddle from the site that its barrier counts from, by transition-state theory with no tunnelling or recrossing. The prefactors haven't been checked against measurements, and an error of 0.1 eV in a barrier changes a rate 49-fold at 25 °C and 5.6-fold at 400 °C.", "hopping, in the easiest direction": {"prefactor": "6.2e12, 7.8e12, 1.1e13, 1.4e13 (assumed to be kT/h, so these rates may be tenfold off or more)", "note": "The barrier is under 3 kT from 25 °C in r²SCAN+rVV10 and rev-vdW-DF2. The motion is then no longer by separate hops, and the rate is only a scale.", "r²SCAN+rVV10": "4.9e12, 6.5e12, 9.5e12, 1.3e13", "rev-vdW-DF2": "4.7e12, 6.3e12, 9.3e12, 1.2e13", "fastest_over_slowest": "1, 1, 1, 1"}}, "routes_in_r²SCAN+rVV10": {"barrier for hopping, in the easiest direction": "Routes of this height span the whole plane. On the corrected potential one of them has 4 moves, of 0.8, 0.7, 0.5 and 0.7 Å, and advances by (-1.2, -2.2) Å."}, "sites_and_saddles_in_r²SCAN+rVV10": {"lowest site": {"nearest_neighbours_A": "1 H at 2.26, 1 H at 2.27, 1 H at 2.28, 1 C at 3.22, 1 C at 3.23, 1 C at 3.24", "height_over_the_clean_slab's_outermost_atom_A": 1.77, "most_displaced_atom_of_the_slab": "H, by 0.02 Å", "adatom's_Bader_charge_e": -0.16, "adatom's_Hirshfeld_moment_muB": 0.72, "cell's_moment_muB": 1.0, "highest_filled_and_lowest_empty_level_at_the_sampled_k_points_from_the_vacuum_eV": {"r²SCAN+rVV10": [-4.6, -4.45], "HSE06+D3(BJ)": [-4.88, -3.98]}, "atoms_around_the_adatom_A": "Au 0.00 0.00 0.00; H 1.23 0.70 -1.76; H -1.24 0.70 -1.76; H -0.01 -1.44 -1.76; C 1.25 0.71 -2.88; C -1.26 0.71 -2.88; C -0.01 -1.47 -2.88; H -0.01 2.88 -1.76; H 2.50 -1.46 -1.76; H -2.51 -1.46 -1.76; C -0.01 1.44 -3.36; C 1.25 -0.74 -3.36; C -1.26 -0.74 -3.36; C -0.01 2.89 -2.87; C 2.51 -1.47 -2.87; C -2.52 -1.47 -2.87"}, "saddle of the hop": {"energy_over_the_lowest_site_eV": 0.006, "nearest_neighbours_A": "1 H at 1.90", "height_over_the_clean_slab's_outermost_atom_A": 1.89, "most_displaced_atom_of_the_slab": "C, by 0.04 Å", "adatom's_Bader_charge_e": -0.18, "adatom's_Hirshfeld_moment_muB": 0.7, "cell's_moment_muB": 1.0, "highest_filled_and_lowest_empty_level_at_the_sampled_k_points_from_the_vacuum_eV": {"r²SCAN+rVV10": [-4.61, -4.45], "HSE06+D3(BJ)": [-4.88, -3.98]}, "adatom's_rough_share_of_the_motion_along_the_path": 1.0, "atoms_around_the_adatom_A": "Au 0.00 0.00 0.00; H -0.01 0.26 -1.88; H 1.24 -1.91 -1.89; H -1.26 -1.91 -1.89; C -0.01 0.26 -3.03; H 2.50 0.26 -1.89; H -2.51 0.26 -1.89; H 1.25 2.42 -1.89; H -1.26 2.42 -1.89; C -0.01 -1.20 -3.48; C 1.25 -1.92 -2.99; C -1.27 -1.92 -2.99; C 1.25 0.98 -3.48; C -1.27 0.98 -3.48; C 2.51 0.25 -2.99; C -2.52 0.25 -2.99; C 1.25 2.43 -2.99; C -1.26 2.43 -2.99"}, "other site 1": {"energy_over_the_lowest_site_eV": 0.0, "nearest_neighbours_A": "1 H at 1.96", "height_over_the_clean_slab's_outermost_atom_A": 1.82, "most_displaced_atom_of_the_slab": "C, by 0.03 Å", "adatom's_Bader_charge_e": -0.17, "adatom's_Hirshfeld_moment_muB": 0.71, "cell's_moment_muB": 1.0, "highest_filled_and_lowest_empty_level_at_the_sampled_k_points_from_the_vacuum_eV": {"r²SCAN+rVV10": [-4.61, -4.44]}, "atoms_around_the_adatom_A": "Au 0.00 0.00 0.00; H 0.67 0.38 -1.81; H -1.82 0.38 -1.82; H -0.57 -1.78 -1.82; C 0.67 0.38 -2.96; H -0.58 2.55 -1.82; H 1.92 -1.79 -1.82; C -1.84 0.38 -2.93; C -0.58 -1.79 -2.93; C -0.58 1.11 -3.41; C 0.68 -1.07 -3.41; H 1.93 2.56 -1.82; H 3.19 0.38 -1.82; C -0.58 2.56 -2.92; C 1.93 -1.79 -2.92; H -3.09 -1.79 -1.82; C -1.84 -1.07 -3.41; C 1.93 1.11 -3.41"}, "structure with a surface bond to H opened": {"found": "Apart from the search, by a relaxation that began with the atom inside such a bond. Here one C–H bond has gone from 1.10 to 3.82 Å, with that H 1.58 Å from the adatom. Any other method relaxed this structure.", "nearest_neighbours_A": "1 H at 1.58, 1 C at 2.28", "height_over_the_clean_slab's_outermost_atom_A": 1.12, "most_displaced_atom_of_the_slab": "H, by 2.66 Å, with its neighbours 1 Au at 1.58 Å", "adatom's_Hirshfeld_moment_muB": 0.19, "atoms_around_the_adatom_A": "Au 0.00 0.00 0.00; H -0.40 0.19 1.52; C -0.07 0.03 -2.28; H 2.46 0.03 -1.11; H 1.20 -2.16 -1.11; H 1.19 2.22 -1.11; H -1.33 -2.16 -1.11; H -1.33 2.21 -1.11; H -2.59 0.03 -1.11; C 1.19 0.76 -2.69; C -0.07 -1.42 -2.69; C -1.33 0.76 -2.69; C 2.45 0.03 -2.22; C 1.19 -2.15 -2.22; C 1.19 2.22 -2.22; C -1.33 -2.15 -2.22; C -1.33 2.21 -2.22; C -2.59 0.03 -2.22; C 2.45 -1.42 -2.71; C -0.07 2.94 -2.71; C -2.58 -1.42 -2.71"}}, "in_the_other_searches": {"PBEsol": {"lowest site": {"nearest_neighbours_A": "1 H at 2.23, 1 H at 2.24, 1 H at 2.25, 2 C at 3.22, 1 C at 3.23", "size_of_the_adatom's_moment_muB": 0.64}}}, "clean_surface": {"band_edges_on_a_Γ_centred_3x3_mesh_from_the_vacuum_eV": {"r²SCAN+rVV10": [-3.81, -0.71], "HSE06+D3(BJ)": [-4.24, -0.72]}, "the_same_at_the_k_points_of_the_adatom's_runs,_which_can_miss_the_edges": {"r²SCAN+rVV10": [-3.81, -0.7], "HSE06+D3(BJ)": [-4.24, -0.72]}}, "free_atom": {"moment_muB": {"r²SCAN+rVV10": 1.0, "rev-vdW-DF2": 1.0, "PBEsol": 1.0, "HSE06+D3(BJ)": 1.0}}, "notes_on_the_results": {"doubts": ["The search's lowest site opens no bond of the surface's caps. A separate start, with the atom inside one of the surface's bonds to H, ended with one C–H bond open, 0.25 eV higher in r²SCAN+rVV10. That is only a local minimum, and other such structures, which can be far lower, weren't sought.", "A barrier this small isn't resolved, and says only that the surface is flat to within about 0.01 eV.", "The search in r²SCAN+rVV10 ended with a site or path that DFT hadn't converged and that might change a barrier."]}, "run_times": ["r²SCAN+rVV10 relaxation of a clean slab (128 atoms): 45 s on 16 vCPUs (AMD EPYC).", "search for sites and paths on the learned potential PET-MAD-S v1.6.0 (129 atoms): 132 s on 16 vCPUs (AMD EPYC).", "r²SCAN+rVV10 single points that steer the search in the DFT code, 6 runs (129 atoms): 45 to 114 s each on 16 vCPUs (AMD EPYC, AMD EPYC 9755, Intel Xeon).", "search for sites and paths on the learned potential PET-MAD-S v1.6.0, corrected to the DFT points so far, 10 runs (129 atoms): 155 to 376 s each on 16 vCPUs (AMD EPYC, Intel Xeon).", "r²SCAN+rVV10 points that settle a minimum, and its search for lower states, in the DFT code, 10 runs (129 atoms): 95 to 359 s each on 16 vCPUs (AMD EPYC, Intel Xeon).", "r²SCAN+rVV10 points that settle a saddle, and its search for lower states, in the DFT code, 4 runs (129 atoms): 392 to 770 s each on 16 vCPUs (Intel Xeon).", "search for sites between the caps, on the learned potential PET-MAD-S v1.6.0 (129 atoms): 86 s on 16 vCPUs (AMD EPYC).", "search for sites between the caps, on the learned potential PET-OMat-S v1.0.0 (129 atoms): 66 s on 16 vCPUs (Intel Xeon).", "r²SCAN+rVV10 single point of a clean slab, with the search for lower states, in the DFT code (128 atoms): 45 s on 16 vCPUs (AMD EPYC).", "r²SCAN+rVV10 states of a free atom in the DFT code (1 atoms): 33 s on 8 vCPUs (AMD EPYC).", "r²SCAN+rVV10 single point of a clean slab, for its band edges, in the DFT code (128 atoms): 9 s on one H200.", "r²SCAN+rVV10 points that settle a minimum, and its search for lower states, in the DFT code (129 atoms): 113 s on one H100.", "rev-vdW-DF2 relaxation of a clean slab, 2 runs (128 atoms): 20 to 63 s each on 16 vCPUs (AMD EPYC).", "rev-vdW-DF2 points that settle a minimum, and its search for lower states, in the DFT code (129 atoms): 94 s on one H100.", "PBEsol relaxation of a clean slab, 2 runs (128 atoms): 10 to 36 s each on 16 vCPUs (AMD EPYC).", "PBEsol points that settle a minimum, and its search for lower states, in the DFT code (129 atoms): 82 s on one H100.", "r²SCAN+rVV10 single points for the adatom's vibrations in the DFT code, 2 runs (129 atoms): 187 to 213 s each on 16 vCPUs (AMD EPYC 9755).", "rev-vdW-DF2 single point of a clean slab, with the search for lower states, in the DFT code (128 atoms): 54 s on 16 vCPUs (AMD EPYC).", "rev-vdW-DF2 states of a free atom in the DFT code (1 atoms): 26 s on 8 vCPUs (AMD EPYC).", "rev-vdW-DF2 points that settle a minimum, and its search for lower states, in the DFT code, 3 runs (129 atoms): 252 to 502 s each on 16 vCPUs (AMD EPYC, Intel Xeon).", "rev-vdW-DF2 points that settle a saddle, and its search for lower states, in the DFT code (129 atoms): 487 s on 16 vCPUs (Intel Xeon).", "PBEsol single point of a clean slab, with the search for lower states, in the DFT code (128 atoms): 37 s on 16 vCPUs (AMD EPYC).", "PBEsol states of a free atom in the DFT code (1 atoms): 11 s on 8 vCPUs (AMD EPYC).", "PBEsol points that settle a minimum, and its search for lower states, in the DFT code, 4 runs (129 atoms): 87 to 207 s each on 16 vCPUs (AMD EPYC, Intel Xeon).", "PBEsol points that settle a saddle, and its search for lower states, in the DFT code, 6 runs (129 atoms): 108 to 4,312 s each on 16 vCPUs (AMD EPYC, Intel Xeon).", "PBEsol single points that steer the search in the DFT code (129 atoms): 35 s on 16 vCPUs (AMD EPYC 9755).", "HSE06+D3(BJ) single point of a clean slab, with the search for lower states, in the DFT code (128 atoms): 29 s on one H200.", "HSE06+D3(BJ) states of a free atom in the DFT code (1 atoms): 36 s on 8 vCPUs (AMD EPYC).", "HSE06+D3(BJ) single point of a clean slab, for its band edges, in the DFT code (128 atoms): 12 s on one H200.", "HSE06+D3(BJ) single points, with the search for lower states, in the DFT code (129 atoms): 42 s on one H100."]}